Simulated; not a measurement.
{"formula": "IrGaAl", "space_group": "Pnma", "property": "electric field gradients and quadrupole couplings", "method": {"name": "r²SCAN", "program": "dft", "known_error": "These runs use's own PAW data, which differ from the ground state's."}, "notes": ["The gradients are for atoms at rest. Vzz is the tensor's principal value of largest size. A coupling is the size of eQVzz/h, for the isotope's tabulated quadrupole moment Q (Stone, IAEA, INDC(NDS)-0833, 2021).", "Spin–orbit coupling is left out, which can move the gradients at and beside Ir. In our tests it moved some heavy elements' by next to nothing, and Bi's in Bi₂Se₃ by over half."], "caution": "Some of these results are doubtful; see the notes after them.", "structure": {"cell": {"a": 5.679, "b": 3.805, "c": 8.229}, "sites": [["Ir", "4c", 0.2469, 0.25, 0.1702], ["Ga", "4c", 0.3486, 0.25, 0.4683], ["Al", "4c", 0.4439, 0.25, 0.8552]], "relaxed_in": "r²SCAN", "starting_structure": "a calculated one from the Alexandria database"}, "values": {"sites": {"Ir": {"Vzz_1e21_V_per_m2": -20.6, "asymmetry": 0.05, "Vzz_axis": "along c", "isotope": "191Ir", "quadrupole_coupling_size_MHz": 406, "highest_NQR_line_MHz": 203}, "Ga": {"Vzz_1e21_V_per_m2": -7.28, "asymmetry": 0.56, "isotope": "69Ga", "quadrupole_coupling_size_MHz": 30.1, "highest_NQR_line_MHz": 15.8}, "Al": {"Vzz_1e21_V_per_m2": -1.8, "asymmetry": 0.33, "isotope": "27Al", "quadrupole_coupling_size_MHz": 6.38, "highest_NQR_line_MHz": 1.87}}}, "ground_state": {"method": "r²SCAN", "program": "dft", "energy_above_hull_meV_per_atom": 38, "magnetic_order": "none"}, "notes_on_the_results": {"notes": ["Among the atoms of Ir, Vzz lies along 2 different directions.", "By Löwdin's projections in the DFT code, Ir's d orbitals hold 8.16 electrons, and dxy + dx²−y² − (dxz + dyz)/2 − dz² is +0.06, with z along the axis of Vzz. These counts move charge from anions to cations, so they compare only between sites with like neighbours, and to about 0.03 electron. A positive imbalance makes Vzz more positive, but uneven p orbitals, which aren't counted, often outweigh it.", "The gradient at Ir is less sure than the known error says.", "At Ga and Al, a coarser mesh of k-points may change the gradient by up to a quarter, or by 0.04 × 10²¹ V/m² where it is small."]}, "run_times": {"this_property": ["r²SCAN single point with electric field gradients (12 atoms, 1,080 k-points): 34 s on 4 vCPUs (Intel Xeon).", "r²SCAN single point with electric field gradients on a coarser k-mesh as a check (12 atoms, 540 k-points): 61 s on 4 vCPUs (Intel Xeon).", "r²SCAN single point (12 atoms, 540 k-points): 12 s on 16 vCPUs (AMD EPYC).", "Together these used 9.5 vCPU-minutes."]}}